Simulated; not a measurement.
{"formula": "Y7Cu3", "space_group": "P6_3mc", "property": "plasma frequency and Fermi velocity", "method": {"name": "r²SCAN", "program": "The DFT code and BoltzTraP2 26.3.1", "known_error": "In our tests on 28 metals, its plasma frequencies missed the measured ones by 13% in the median and were mostly too high, most of all in the magnets Fe and FeSn, at 1.7 and 2.6 times the measured."}, "notes": ["BoltzTraP2 interpolated the bands from 600 irreducible k-points. The sums over the Fermi surface are at 300 K, without spin–orbit coupling. The plasma frequency is Drude's, unscreened. All electrons are taken to have one mean free path λ, which isn't calculated. Correlations that make electrons heavier are left out.", "These are the figures of the magnetic order that is given, and can change much with that order.", "The remaining notes are on the crystal's structure and ground state.", "r²SCAN can give a metal moments that are too large, or that the real one lacks, and can choose the wrong order."], "structure": {"cell": {"a": 9.863, "c": 6.315}, "sites": [["Y", "2b", "1/3", "2/3", 0], ["Y", "6c", 0.1271, 0.8729, 0.1787], ["Y", "6c", 0.46, 0.54, 0.5002], ["Cu", "6c", 0.1901, 0.8099, 0.76]], "relaxed_in": "r²SCAN", "starting_structure": "a calculated one from the Alexandria database"}, "values": {"plasma_frequency_eV": 1.36, "rms_fermi_velocity_1e5_m_per_s": 1.51, "resistivity_times_mean_free_path_1e-16_ohm_m2": 44.0, "lowest_plasma_frequency_eV": 1.26, "highest_plasma_frequency_eV": 1.54, "resistivity_times_mean_free_path_along_best_axis_1e-16_ohm_m2": 38.1, "resistivity_times_mean_free_path_along_worst_axis_1e-16_ohm_m2": 47.6, "spin_polarisation_of_current_percent": -15}, "ground_state": {"method": "r²SCAN", "program": "dft", "energy_above_hull_meV_per_atom": 31, "magnetic_order": "ferromagnetic"}, "notes_on_the_results": {"notes": ["The plasma frequency is 1.26 eV in the ab plane and 1.54 along c, with a root mean square of 1.36.", "The resistivity times λ is 47.6 × 10⁻¹⁶ Ω m² in the ab plane and 38.1 along c, with a harmonic mean of 44.0.", "The mean plasma frequency is 0.88 eV for the majority spin and 1.03 eV for the minority spin, which add in squares. In these sums the two spins have 0.36 and 0.46 states per eV and atom, with root-mean-square velocities of 1.48 and 1.54 × 10⁵ m/s. With one relaxation time, the current's spin polarisation is 15%, in favour of the minority spin."]}, "run_times": {"this_property": ["r²SCAN single point with band energies, 10 runs (20 atoms, 200 k-points, spin-polarised): from 71 s (bands at 25 k-points) to 6.7 min (bands at 231 k-points) on 16 vCPUs, summing to 37 min.", "BoltzTraP2, band interpolation and Boltzmann transport, 5 runs (20 atoms, 29 bands): from 4 s (25 irreducible k-points) to 14 s (600 irreducible k-points) on 4 vCPUs (Intel Xeon), summing to 36 s.", "Together these used 9.9 vCPU-hours."]}}